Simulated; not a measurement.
{"formula": "LiRhGa2", "space_group": "Fm-3m", "property": "orbital make-up of the electronic states", "method": {"name": "r²SCAN, with Löwdin's projections of the states", "program": "our DFT code", "known_error": "In our tests on 61 crystals, our DFT code and VASP agreed within 0.05 eV on a centre and 1 point on a share nine times in ten, but another choice of orbitals often changes a share by 10 to 60% of itself, and typically moves a centre by 0.1 eV, or by 0.3 for an early metal's d and 0.7 for a metal's p."}, "notes": ["Our DFT code projects the states on free atoms' orbitals, made orthogonal by Löwdin's method, and our own script averages over energy, so counts and shares are approximate.", "A shell's centre is the mean energy of the middle 80% of its filled states, over all its element's atoms, and its marks are the means around their 10% and 90% points. Its count includes its share of the bonds, so a formally empty shell has one too.", "Energies are from the Fermi level, and states are counted down to −12 eV, or −17 for Ga 4s and Ga 4p. A shell may have gaps between its marks, so its centre is a mean and needn't be a level. Weight in a distant band can pull a mark far out, and the centre too.", "Densities of states are of both spins, and are converged to about 5%, except beside narrow peaks and in dips. Those at the Fermi level are averaged over about 0.1 eV, so beside a steep edge they take in its tail.", "The rest of the states lies in shells that aren't named, such as most elements' outer s, or in no orbital, as between the atoms. Most metals' empty p shells aren't projected on, so their neighbours' counts and shares take in part of that weight."], "structure": {"cell": {"a": 6.007}, "sites": [["Li", "4a", 0, 0, 0], ["Rh", "4b", 0.5, 0.5, 0.5], ["Ga", "8c", 0.25, 0.25, 0.25]], "relaxed_in": "r²SCAN", "starting_structure": "a measured one from the Crystallography Open Database"}, "values": {"filled_shells": {"Rh 4d": {"electrons_per_atom": 8.5, "centre_eV": -2.78, "lower_mark_eV": -4.9, "upper_mark_eV": -1.2}, "Ga 4s": {"electrons_per_atom": 1.1, "centre_eV": -7.26, "lower_mark_eV": -9.5, "upper_mark_eV": -3.6}, "Ga 4p": {"electrons_per_atom": 2.2, "centre_eV": -3.73, "lower_mark_eV": -7.9, "upper_mark_eV": -0.7}}, "states_at_the_fermi_level_per_eV_per_atom": 0.34, "mean_states_per_eV_per_atom_in_ranges_from_the_fermi_level": {"−1.5 to 0 eV": 0.38, "−0.3 to 0 eV": 0.36, "0 to 0.3 eV": 0.34, "0 to 1.5 eV": 0.25}, "shares_at_the_fermi_level_percent": {"Ga 4p": 50, "Rh 4d": 36, "Ga 4s": 8, "the rest": 6}, "states_at_the_fermi_level_per_eV_per_atom_of_its_element": {"Rh 4d": 0.5, "Ga 4s": 0.055, "Ga 4p": 0.34}}, "ground_state": {"method": "r²SCAN", "program": "our DFT code", "energy_above_hull_meV_per_atom": 0, "magnetic_order": "none"}, "notes_on_the_results": {"notes": ["Within 1.5 eV of the Fermi level the density of states, per eV and atom and averaged over about 0.1 eV, is highest (0.42) at −0.50 eV. Within 1.5 eV of the Fermi level it is lowest (0.16) at +1.35 eV."]}, "run_times": {"this_property": ["Our DFT code, r²SCAN single point with density of states (4 atoms, 10×10×10 k-mesh, 19×19×19 k-mesh for the density of states): 9 s on 4 vCPUs (AMD EPYC)."]}}